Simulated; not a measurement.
{"formula": "Tl3(SeO4)F", "space_group": "P-43m", "property": "band gap", "method": {"name": "HSE06, without phonons or spin–orbit coupling, but for the values that name the coupling", "program": "dft", "known_error": "In our tests on 150 semiconductors to which it gave 1 to 4 eV, HSE06 missed the measured gap by 0.3 eV on average, and was up to about 1 eV too narrow in ionic ones."}, "notes": ["The change that spin–orbit coupling makes to the gap is from HSE06 made self-consistent with it.", "In our tests on five halides of Tl or Pb, HSE06's gap with the coupling was 0.4 to 1.0 eV narrower than the measured one."], "values": {"band_gap_eV": 3.52, "gap_type": "indirect", "valence_top_at": "M", "conduction_bottom_at": "R", "least_direct_gap_eV": 4.06, "least_direct_gap_at": "M", "band_gap_with_spin_orbit_eV": 3.37, "least_direct_gap_with_spin_orbit_eV": 3.9}, "structure": {"cell": {"a": 5.688}, "sites": [["Tl", "3c", 0, 0.5, 0.5], ["Se", "1a", 0, 0, 0], ["O", "4e", 0.1677, 0.1677, 0.1677], ["F", "1b", 0.5, 0.5, 0.5]], "relaxed_in": "r²SCAN", "starting_structure": "a calculated one, made by putting other elements into a structure from the Materials Project or the Crystallography Open Database and relaxing it with the learned potential PET-OMat"}, "ground_state": {"method": "r²SCAN", "program": "dft", "energy_above_hull_meV_per_atom": 30, "band_gap_eV": 2.82, "band_gap_with_spin_orbit_eV": 2.67, "magnetic_order": "none"}, "run_times": {"this_property": ["HSE06 single point with band energies, 2 runs (9 atoms, bands at 3 k-points): 8 s (3×3×3 k-mesh) and 14 s (54 k-points) on 16 vCPUs (Intel Xeon).", "HSE06+SOC single point with band energies (9 atoms, 3×3×3 k-mesh, bands at 3 k-points): 80 s on 16 vCPUs (Intel Xeon).", "Together these used 27 vCPU-minutes."]}}